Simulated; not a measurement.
{"step": "Mo(CH3)Cp2Cl* → MoCp2Cl* + CH3*", "abbreviations": {"Cp": "cyclopentadienyl, C5H5"}, "face": "Mo(110)", "about": "Part of a network of reactions for the thermal atomic layer deposition of Mo on itself. The slab was cut from the crystal at rev-vdW-DF2's lattice (a = 3.149 Å), and is 6.7 Å thick, with its lowest 50% of atoms held. In rev-vdW-DF2's tests of this slab with Cl, CO and an adatom, a finer k-mesh than the energies' moved an energy of adsorption by up to 0.03 eV (1.5%), a wider cell (where the site was the same) by 0.02 eV (0.8%), and more held layers by 0.02 eV (0.9%), where the percentages are of those energies' mean size. ", "method": "Plane-wave PAW DFT in our DFT code. rev-vdW-DF2 made the structures and vibrations, from starts that learned potentials proposed, and r²SCAN+rVV10, optB88-vdW and RPBE are single points on those structures. optB88-vdW is close kin to rev-vdW-DF2, so their agreement shows little, and RPBE has no dispersion, so it binds large fragments too weakly. A star marks what is adsorbed. Each fragment is alone in its cell on a clean face, where a film that grows is crowded and rough. Energies are electronic, with no zero-point energy unless they say so. The slab is Mo100, with its lowest 50 atoms held, in a cell of 1.75 nm² by 25 Å, with a dipole correction. Its k-mesh is 2×2 shifted for structures and 3×3 for energies, which are extrapolated from a Gaussian smearing of 0.2 eV. Each energy had a search for lower electronic states. rev-vdW-DF2's also tested for a magnet, and the other methods have spin only where it found one. Wavenumbers are with the slab held still, so by the reduced mass the stretch of a bond to one of its atoms is too low, by up to about half where that atom is much the lighter. Reactants and products are each at their lowest found, and apart, from runs that aren't among those timed here. Atoms count as bonded within 1.22 times the sum of their covalent radii plus 0.1 Å, and hollows of different stacking aren't told apart.", "search": "The learned potential PET-MAD began 18 scans and 40 guesses with the bonds half made, and refined the lowest, which it also tried at 24 other places. Another learned potential climbed from 32 copies of the lowest tops. A second search began from a low pose of Mo(CH3)Cp2Cl* that DFT had relaxed. DFT tried 3 of the lowest paths, and a lower one may exist. Moves between sites and conformers are taken to be faster than the step. One calculator jumped between all these structures, which is the likely cause of any warning on its trajectory's energy.", "known_errors": ["Against 15 barriers of small molecules on Ru, Rh, Ir and NiAl, derived from measurements (three are those of functionals that match molecular beams, one of them RPBE), the mean absolute error was 0.41 eV (46% of the mean size) in rev-vdW-DF2, 0.50 (55%) in r²SCAN+rVV10, 0.35 (39%) in optB88-vdW and 0.16 (18%) in RPBE. On average rev-vdW-DF2 put the 7 from the gas 0.56 eV (77%) too low, the 5 splittings on the surface 0.29 eV (31%) too low and the 3 recombinations 0.28 eV (22%) too high. In rev-vdW-DF2, 29 differences between them of over 0.2 eV (0.87 on average) were 58% off, and 86% had the right sign. So rev-vdW-DF2 missed our pass mark (0.2 eV and 25%, with differences under 50% off and 85% right in sign). RPBE met it. Trends between faces are barely tested. No measured case had a halogen, a precursor or a large ligand, or was on Mo or a silicide.", "In all 26 whole reactions that were checked against tabulated enthalpies (of metal halides, carbonyls and RuO₄), all four methods put the way from the gaseous precursor to the film too far uphill, by a mean 1.6 to 1.9 eV a molecule (47% to 57% of the mean size). Their spread doesn't show this error, and how it's shared among the steps is unknown.", "A random 162 steps were searched again on PET-MAD alone, about three times as hard and from another seed. In rev-vdW-DF2 its top was over 0.1 eV lower (about 14% of a typical barrier) in 24, and that much higher in 11. Only 10 of the lower ones were converged saddles that lead to the products, and those were at most 0.5 eV lower.", "As a test of the program alone, VASP made r²SCAN+rVV10 single points on the same structures for 1099 steps of smaller fragments without spin. Its barriers differed from our DFT code's by a mean 0.004 eV (0.6% of their mean size), and by at most 0.03."], "outcome": "In DFT a rough band between a minimum of the reactants and one of the products showed no saddle above both, so the top is the highest minimum on it.", "top_above_the_reactants_eV": {"rev-vdW-DF2": 0.46, "r²SCAN+rVV10": 0.51, "optB88-vdW": 0.38, "RPBE": 0.38, "range": "0.13 eV, 30% of their mean size (0.13 eV without RPBE)"}, "reaction_energy_eV": {"rev-vdW-DF2": -0.38, "r²SCAN+rVV10": -0.39, "optB88-vdW": -0.36, "RPBE": -0.44, "range": "0.08 eV, 20% of their mean size (0.03 eV without RPBE)", "signs": "agree"}, "rates": {"about": "By transition-state theory, at kT/h over the highest in free energy of the top and the two sides, with no tunnelling, diffusion or count of equivalent paths. Where two fragments meet, a constant is per site, and is to be multiplied by both coverages. The adsorbate's atoms vibrate harmonically on a rigid slab, with imaginary modes and those under 50 cm⁻¹ raised to that, which understates the entropy of what is loosely bound.", "°C": [200, 300, 400], "forward": {"rev-vdW-DF2_zero_point_change_to_the_top_eV": 0.04, "rev-vdW-DF2_prefactor_over_the_top_at_300_°C_per_s": "3.4e+12", "log10_rate_constant_per_s": {"rev-vdW-DF2": [7.1, 8.1, 8.8], "r²SCAN+rVV10": [6.7, 7.7, 8.5], "optB88-vdW": [8.0, 8.9, 9.4], "RPBE": [8.0, 8.8, 9.4], "range": [1.3, 1.2, 0.9], "range_without_RPBE": [1.3, 1.2, 0.9]}}, "backward": {"rev-vdW-DF2_zero_point_change_to_the_top_eV": 0.01, "rev-vdW-DF2_prefactor_over_the_top_at_300_°C_per_s": "1.3e+13", "log10_rate_constant_per_s": {"rev-vdW-DF2": [3.9, 5.6, 6.8], "r²SCAN+rVV10": [3.4, 5.1, 6.4], "optB88-vdW": [5.0, 6.5, 7.6], "RPBE": [4.1, 5.7, 6.9], "range": [1.6, 1.4, 1.2], "range_without_RPBE": [1.6, 1.4, 1.2]}}}, "in_rev-vdW-DF2": {"apart": {"Mo(CH3)Cp2Cl*": "Mo to 4 Mo; C to 1 Mo (×5); H to 1 Mo; C to 3 Mo; C to 2 Mo (×5); Cl to 2 Mo", "MoCp2Cl*": "Mo to 4 Mo; C to 2 Mo (×6); C to 1 Mo (×4); Cl to 3 Mo", "CH3*": "C to 3 Mo"}, "along_the_path": {"before": {"eV_against_the_top_on_the_structures_mesh": 0.0, "parting_Mo1–C2_Å": 2.63, "bonded": "Mo to 4 Mo; C to 2 Mo (×2); H to 1 Mo (×2); C to 1 Mo (×5); C to 3 Mo (×2); Cl to 1 Mo"}, "top": {"eV_against_the_top_on_the_structures_mesh": 0.0, "parting_Mo1–C2_Å": 2.63, "bonded": "Mo to 4 Mo; C to 2 Mo (×2); H to 1 Mo (×2); C to 1 Mo (×5); C to 3 Mo (×2); Cl to 1 Mo"}, "after": {"eV_against_the_top_on_the_structures_mesh": -0.23, "parting_Mo1–C2_Å": 3.42, "bonded": "Mo to 4 Mo; C to 3 Mo (×3); C to 1 Mo (×5); H to 1 Mo; C to 2 Mo; Cl to 1 Mo"}}, "at_the_top": {"bonds_to_the_slab_Å": {"Mo1–Mo(s)": [2.44, 2.6, 2.95, 3.01], "C2–Mo(s)": [2.3, 2.4], "H3–Mo(s)": [2.06], "C8–Mo(s)": [2.42], "C10–Mo(s)": [2.31, 2.48, 2.51], "H11–Mo(s)": [2.07], "C12–Mo(s)": [2.36], "C16–Mo(s)": [2.17], "C18–Mo(s)": [2.56, 2.62], "C20–Mo(s)": [2.27], "C22–Mo(s)": [2.26], "C24–Mo(s)": [2.46, 2.48, 2.58], "Cl26–Mo(s)": [2.54]}, "own_bonds_Å": {"Mo1–C2": 2.63, "C2–H3": 1.15, "Mo1–H5": 2.15, "C6–C8": 1.4, "C8–C10": 1.49, "C10–H11": 1.15, "Mo1–C12": 2.39, "C10–C12": 1.53, "Mo1–C14": 2.28, "C6–C14": 1.41, "C12–C14": 1.48, "C16–C18": 1.45, "C18–C20": 1.45, "Mo1–C22": 2.37, "C20–C22": 1.5, "C16–C24": 1.47, "C22–C24": 1.53, "Mo1–Cl26": 2.48}, "bader_charge_e": -2.32, "bader_charges_e": {"Mo1": 0.8, "C2": -0.47, "C6": -0.01, "C8": -0.19, "C10": -0.39, "C12": -0.31, "C14": -0.21, "C16": -0.2, "C18": -0.18, "C20": -0.2, "C22": -0.33, "C24": -0.33, "Cl26": -0.61}, "work_function_eV": {"clean": 4.84, "with_it": 4.04}, "d_band_centre_of_the_bonded_atoms_when_clean_eV": -0.2, "largest_move_of_a_slab_atom_Å": 0.13, "wavenumbers_cm-1": "79 100 104 140 157 160 170 182 190 200 208 212 216 232 253 263 278 291 315 368 390 421 473 538 541 568 578 620 626 651 681 706 728 746 747 791 821 830 852 862 884 897 901 913 958 968 975 984 1022 1038 1057 1060 1095 1096 1152 1195 1219 1237 1267 1282 1305 1335 1360 1388 1394 2458 2473 2647 2728 2825 2866 3009 3027 3030 3055 3070 3091 3104", "structure_Å": "Mo1 0.00 0.00 2.02; C2 2.16 1.50 1.93; H3 3.23 1.11 2.05; H4 2.17 2.54 2.29; H5 1.77 0.93 2.83; C6 -0.12 2.83 3.49; H7 0.66 3.15 4.18; C8 -0.66 3.65 2.49; H9 -0.57 4.74 2.51; C10 -1.80 2.95 1.85; H11 -2.80 3.47 2.05; C12 -1.78 1.54 2.45; H13 -2.75 1.09 2.69; C14 -0.75 1.57 3.50; H15 -0.79 0.94 4.40; C16 -2.63 -3.91 2.24; H17 -2.69 -4.87 2.76; C18 -3.68 -2.92 2.27; H19 -4.69 -3.13 2.63; C20 -3.10 -1.59 2.27; H21 -3.59 -0.78 2.83; C22 -1.60 -1.73 2.27; H23 -1.13 -1.51 3.26; C24 -1.38 -3.20 1.92; H25 -0.43 -3.67 2.26; Cl26 1.74 -1.66 2.61; Mo(s) -1.03 -1.41 0.10; Mo(s) -1.92 1.17 0.12; Mo(s) 1.72 -1.51 0.08; Mo(s) 0.86 1.17 0.06; Mo(s) 3.55 1.09 0.01; Mo(s) -0.15 3.74 0.13; Mo(s) -2.93 3.74 0.00; Mo(s) -2.86 -3.97 0.08; Mo(s) -3.82 -1.43 0.12; Mo(s) -0.10 -4.04 0.00"}}, "notes": ["Whatever has over nine atoms other than H is in a wider cell than the rest. Each energy is taken against its own cell's clean slab.", "Another path has a saddle in rev-vdW-DF2, at +0.92 eV from this top."], "doubts": ["Some of these results are doubtful; see the notes after them."], "notes_on_the_results": {"doubts": ["Mo(CH3)Cp2Cl* has a ring that lies on the slab, and holds its Mo by only one carbon, so it's well on the way to splitting.", "MoCp2Cl* has a ring that lies on the slab, and holds its Mo by only one carbon, so it's well on the way to splitting."]}, "run_times": ["a search for a fragment's poses with the learned potential PET-MAD (126 atoms): 1,187 s on 16 vCPUs (AMD EPYC).", "a search for a step's saddles with the learned potential PET-MAD, 2 runs (126 atoms): 1,325 to 3,033 s each on 16 vCPUs (AMD EPYC, Intel Xeon).", "rev-vdW-DF2 search for a saddle and its ends in our DFT code, with the learned potential PET-MAD choosing the steps (126 atoms): 3,469 s on 16 vCPUs (Intel Xeon).", "rev-vdW-DF2 relaxation of a slab in our DFT code (100 atoms): 112 s on 16 vCPUs (AMD EPYC).", "rev-vdW-DF2 single point on a slab in our DFT code, with a search for lower electronic states, 3 runs (100 to 126 atoms): 64 to 719 s each on 16 vCPUs (AMD EPYC, Intel Xeon).", "r²SCAN+rVV10 single point on a slab in our DFT code, with a search for lower electronic states, 2 runs (100 to 126 atoms): 253 to 406 s each on 16 vCPUs (AMD EPYC, Intel Xeon).", "optB88-vdW single point on a slab in our DFT code, with a search for lower electronic states, 2 runs (100 to 126 atoms): 78 to 217 s each on 16 vCPUs (AMD EPYC, Intel Xeon).", "RPBE single point on a slab in our DFT code, with a search for lower electronic states, 2 runs (100 to 126 atoms): 63 to 129 s each on 16 vCPUs (AMD EPYC, Intel Xeon).", "searches for saddles and their ends with a learned potential, and not DFT (126 atoms): 29 s on one shared H100.", "rev-vdW-DF2 force constants of an adsorbate by finite differences in our DFT code, 5 runs (126 atoms): 1,464 to 4,005 s each on 16 vCPUs (AMD EPYC, Intel Xeon)."]}